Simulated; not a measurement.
{"formula": "NiTiTaO6", "space_group": "P4_2nm", "property": "refractive index and optical absorption", "method": {"name": "r²SCAN+U by independent particles, moved to HSE06's gap, without excitons, local fields, phonons or spin–orbit coupling", "program": "dft", "known_error": "We have no test on magnets, and in our tests on 54 other crystals with direct gaps over 1.2 eV, it missed the refractive index measured below the gap by 3% on average."}, "notes": ["The onsets share the error of HSE06's gap. In our tests on 44 magnetic insulators of 3d metals, HSE06 missed the measured gap, mostly an edge of absorption, by 0.7 eV on average, and was usually too wide.", "The remaining notes are on the crystal's structure and ground state.", "In our tests on oxides, the gap in r²SCAN with a U missed measured ones by 0.5 eV on average, and was about as often too wide as too narrow.", "r²SCAN+U can choose the wrong magnetic order, or give one to a crystal that really has none."], "caution": "Some of these results are doubtful; see the notes after them.", "structure": {"cell": {"a": 4.649, "c": 8.836}, "sites": [["Ni", "2a", 0, 0, 0], ["Ti", "2a", 0, 0, 0.3337], ["Ta", "2a", 0, 0, 0.665], ["O", "4c", 0.1916, 0.1916, 0.4976], ["O", "4c", 0.1923, 0.1923, 0.1641], ["O", "4c", 0.195, 0.195, 0.8359]], "relaxed_in": "r²SCAN+U (U = 2.4 eV on Ni and 1.4 eV on Ti)", "starting_structure": "a calculated one from the Alexandria database"}, "values": {"refractive_index_at_long_wavelengths": 2.49, "electronic_permittivity": 6.2, "refractive_index_at_589_nm": 2.83, "refractive_index_at_589_nm_by_polarisation": {"across c": 2.71, "along c": 3.06}, "birefringence_at_long_wavelengths": 0.287, "birefringence_at_589_nm": 0.355, "abbe_number": null, "onset_of_direct_absorption_at_1_per_μm_eV": 2.28, "onset_above_band_gap_eV": 0.17, "onset_of_direct_absorption_at_10_per_μm_eV": 2.37, "direct_absorption_at_589_nm_per_μm": 0, "efficiency_of_an_ideal_solar_cell_0.5_μm_thick_by_direct_absorption_percent": 16.1}, "ground_state": {"method": "r²SCAN+U", "program": "dft", "energy_above_hull_meV_per_atom": 75, "magnetic_order": "antiferromagnetic"}, "notes_on_the_results": {"notes": ["Every transition is moved up by 1.42 eV, which makes the least direct gap 2.18 eV, as in HSE06. The band gap in HSE06 is 2.10 eV, and without phonons nothing is absorbed between the two.", "The transition across r²SCAN+U's least direct gap is forbidden or nearly so: its Kane energy 2|p|²/m is under 0.01 eV. No transition at that point up to 3.0 eV higher has a mean Kane energy of 1 eV.", "The polarisations' onsets lie close together: their spread, from where one reaches 1 per μm to where all do, is 0.03 eV.", "Up to 9 eV, the mean ε₂, smoothed, has peaks of 4.9 at 3.0 eV, 4.5 at 4.6 eV, 7.6 at 5.8 eV and 6.9 at 7.3 eV.", "The mean index rises by 0.0932 from 656 to 486 nm, for an Abbe number of 19.7, which doesn't count, since the crystal absorbs at or near those wavelengths.", "Sunlight (AM1.5G) offers 12.4 mA/cm² above the band gap of 2.10 eV, of which a film 500 nm thick on a mirror, with no reflection at its front, absorbs 9.7 by direct transitions. With only the radiative loss of a perfect absorber with that gap, a film's efficiency would be 16.1%. That is as uncertain as the absorption near the edge.", "The shift exceeds the gap that it corrects, so the strength of the absorption near the edge is uncertain. Where that absorption is strong, the index is uncertain too, even at long wavelengths. In a magnet one shift for all transitions is crude, and those within an ion's own shell, which colour many such crystals, are missing.", "The order of its spins splits polarisations that the given structure makes alike, so the spread of the onsets is unsure, and the birefringence may owe something to that order."]}, "run_times": {"this_property": ["HSE06 single point with band energies (36 atoms, 24 k-points, bands at 5 k-points, spin-polarised): 3.1 min on 16 vCPUs (AMD EPYC).", "r²SCAN+U single point with independent-particle optics, 2 runs (36 atoms, 96 k-points, spin-polarised): 2.5 min (1 k-point for the optics, 104 empty bands) and 74 min (151 empty bands) on 16 vCPUs (AMD EPYC).", "Together these used 21 vCPU-hours."]}}